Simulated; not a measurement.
{"formula": "CeScSb", "space_group": "I4/mmm", "property": "magnetic moments under pressure", "method": {"name": "r²SCAN+rVV10, from cells of slightly less and more volume with the shape and atoms relaxed, at 0 K", "program": "dft", "known_error": "In our tests of r²SCAN on three strongly magnetic metals, the net moment's fall with pressure was within 12% of the measured one in two of them, but three times too small in YFe₂, and in 29 crystals whose d ln m/d ln V was 1 or more, another meta-GGA found no magnetic order in half, and typically differed by a factor of two in the rest."}, "notes": ["The values leave out spin–orbit coupling.", "The remaining notes are on the crystal's structure and ground state.", "r²SCAN leaves the 4f electron of trivalent Ce at the Fermi level, which can make an insulator a metal. A partly filled 4f shell has several states in r²SCAN, and a calculation can end in one that is up to 0.1 eV per atom above the lowest.", "r²SCAN+rVV10 can give a metal moments that are too large, or that the real one lacks, and can choose the wrong order."], "caution": "Some of these results are doubtful; see the notes after them.", "values": {"log_moment_slope_with_log_volume": 0.14, "hydrostatic_bulk_modulus_GPa": 64.0}, "structure": {"cell": {"a": 4.446, "c": 16.945}, "sites": [["Ce", "4e", 0, 0, 0.1787], ["Sc", "4c", 0, 0.5, 0], ["Sb", "4e", 0, 0, 0.3768]], "relaxed_in": "r²SCAN+rVV10", "starting_structure": "a calculated one from the Materials Project"}, "ground_state": {"method": "r²SCAN+rVV10", "program": "dft", "energy_above_hull_meV_per_atom": 0, "magnetic_order": "ferromagnetic"}, "notes_on_the_results": {"notes": ["With 2% less and more volume (steps of 0.02 in ln V), and the shape and atoms relaxed, in the same magnetic order, the pressure changes by +1.33 and −1.23 GPa, which is a bulk modulus of 64.0 GPa. Each 1% of volume changes a by 0.36% and c by 0.29%.", "The integral of the spin density's size, which is 1.01 μB per atom, changes by −0.31% when squeezed and by +0.25% when stretched, so d ln m/d ln V is 0.14. The net moment changes by −0.005 and +0.003 μB per formula unit.", "Its elastic constants didn't settle whether the structure is mechanically stable, and these results are for it with its symmetry kept.", "The remaining notes are on the crystal's structure and ground state.", "An estimate puts this formula's other structure higher. It rests on a stored DFT result in the DFT code's r²SCAN, shifted by a fit to the scale of the DFT code's r²SCAN+rVV10. Only the shift depends on a structure that a learned potential relaxed.", "A further run with spin–orbit coupling ended with markedly other moments than the ground state's, which may or may not be the coupling's doing."]}, "run_times": {"this_property": ["r²SCAN+rVV10 relaxation in a fixed cell, 5 runs (6 atoms, 512 k-points, spin-polarised): from 63 s to 84 s (both of those: 3 steps) on 16 vCPUs (AMD EPYC), summing to 6.3 min."]}}